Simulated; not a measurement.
{"formula": "La4Cu6MnS10", "space_group": "P-1", "property": "a calculation that gave no result", "of": "relaxed structure and ground state", "method": {"name": "r²SCAN", "program": "ABINIT 10.8.3", "in_general": "The crystal is relaxed with density functional theory in ABINIT, a plane-wave PAW code, using r²SCAN, a meta-GGA functional, with spin. DFT starts from a learned potential's guess (PET-MAD or PET-OMat) where that lies near the starting structure, and from the starting structure too where the guess goes far. A few collinear magnetic orders are tried wherever a moment survives, and the relaxation keeps the starting symmetry unless such an order lowers it. All this is at 0 K, for perfectly ordered crystals, without zero-point energy, spin–orbit coupling, a Hubbard U or long-range dispersion forces. ABINIT's PAW files are the JTH set, which was made with PBE."}, "notes": ["Its times may leave out other runs that it had begun."], "structure": {"relaxed_in": null, "starting_structure": "a measured one from the Crystallography Open Database", "before_relaxation": {"space_group": "P-1", "cell": {"a": 6.608, "b": 7.325, "c": 8.784, "alpha": 83.46, "beta": 74.4, "gamma": 90}, "sites": [["La", "2i", 0.2226, 0.4264, 0.6741], ["La", "2i", 0.4391, 0.0902, 0.2543], ["Cu", "2i", 0.0617, 0.8378, 0.5549], ["Cu", "2i", 0.1653, 0.4006, 0.0739], ["Cu", "2i", 0.2822, 0.6996, 0.1607], ["Mn", "1a", 0, 0, 0], ["S", "2i", 0.028, 0.9134, 0.2838], ["S", "2i", 0.182, 0.4085, 0.3344], ["S", "2i", 0.1878, 0.6903, 0.9166], ["S", "2i", 0.3669, 0.199, 0.9267], ["S", "2i", 0.4161, 0.7692, 0.4976]]}}, "notes_on_the_results": {"notes": ["It was stopped before it finished."]}, "run_times": {"this_calculation": ["The learned potential PET-OMat, first guess at the structure, which DFT may not use (21 atoms): 13 s on 4 vCPUs (AMD EPYC).", "ABINIT, r²SCAN single point, 19 runs (spin-polarised): from 18 min (21 atoms, 12 k-points, light settings) to 2.5 h (42 atoms, 24 k-points) on 16 vCPUs, summing to 18 h.", "The learned potential PET-OMat, finite-difference Hessian to precondition DFT's relaxation (21 atoms): 14 s on 4 vCPUs (Intel Xeon).", "ABINIT, r²SCAN relaxation (21 atoms, 18 k-points, spin-polarised, 4 steps): 1.7 h on 16 vCPUs (AMD EPYC).", "ABINIT, r²SCAN single point with band energies, unfinished (21 atoms, 48 k-points, spin-polarised): 8.0 h on 16 vCPUs (AMD EPYC).", "Together these used 444 vCPU-hours."]}}